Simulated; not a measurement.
{"formula": "RbNaCeF6", "space_group": "P-31c", "property": "spin–orbit splittings at the band edges", "method": {"name": "r²SCAN with spin–orbit coupling", "program": "dft", "known_error": "In our tests on 11 semiconductors with no atom heavier than tellurium, r²SCAN's split-off energies were typically 5% under the measured ones (in Carrier and Wei, arXiv:cond-mat/0403409), while its gaps are usually too narrow, and its spin splittings have had only one test against measurement (Sakano et al., arXiv:1205.3005)."}, "notes": ["The bands, and so the gap, were made self-consistent with spin–orbit coupling, with no atom moved.", "The crystal has an inversion, which with time reversal keeps every level twofold, so no band's spins are split.", "Coordinates of k are in the reciprocal axes of the conventional cell.", "The remaining notes are on the crystal's structure and ground state.", "The gap of a halide in r²SCAN is typically 25 to 35% too narrow, by our tests."], "values": {"r²SCAN_gap_without_the_coupling_eV": 3.55, "r²SCAN_gap_with_the_coupling_eV": 3.42, "valence_top_at": "near k = (0.33, 0.33, 0.17)", "conduction_bottom_at": "Γ", "valence_spin_splitting_meV": 0, "valence_spin_splitting_coefficient_α_eV_Å": 0, "conduction_spin_splitting_meV": 0, "conduction_spin_splitting_coefficient_α_eV_Å": 0}, "structure": {"cell": {"a": 6.037, "c": 11.594}, "sites": [["Rb", "2b", 0, 0, 0], ["Na", "2c", "1/3", "2/3", 0.25], ["Ce", "2d", "2/3", "1/3", 0.25], ["F", "12i", 0.0169, 0.3807, 0.6493]], "relaxed_in": "r²SCAN", "starting_structure": "a calculated one from the Alexandria database"}, "ground_state": {"method": "r²SCAN", "program": "dft", "energy_above_hull_meV_per_atom": 65, "magnetic_order": "none"}, "notes_on_the_results": {"notes": ["Without the coupling, neither edge is a threefold level that lies clear of the other bands, so no split-off energy is given."]}, "run_times": {"this_property": ["r²SCAN+SOC single point with band energies (18 atoms, 32 k-points, with a search for the band edges over many further k-points): 13 s on 16 vCPUs (Intel Xeon)."]}}